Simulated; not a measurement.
{"series": "Ta(CH3C(CH2)(CH3)N)*, on the clean faces of conductors", "what_changes": "the face", "about": "These values are gathered from the members' own records, and the series may have further members that aren't given here. A pair of members is compared in the methods that have both. The methods disagree on it if two put it in opposite orders, each by more than any stated margin, and it's otherwise too close to tell if one is within that margin. Signs are counted likewise. A percentage is null where the mean size is within the margin. Agreement between methods doesn't show that they're right.", "quantities": [{"quantity": "the energy of Ta(solid) + 4 CH4(g) + NH3(g) → Ta(CH3C(CH2)(CH3)N)* + 5.5 H2(g), in eV", "methods_and_checks": ["Plane-wave PAW DFT. rev-vdW-DF2 made the structures and vibrations, from starts that learned potentials proposed, and r²SCAN+rVV10, optB88-vdW and RPBE are single points on those structures. optB88-vdW is close kin to rev-vdW-DF2, so their agreement shows little, and RPBE has no dispersion, so it binds large fragments too weakly. A star marks what is adsorbed. Each fragment is alone in its cell on a clean face, where a film that grows is crowded and rough. Energies are electronic, with no zero-point energy unless they say so. Against 9 binding energies of H, O and small molecules on Ru, Rh and Ir, derived from measurements, the mean absolute error was 0.33 eV (29% of the mean size) in rev-vdW-DF2, 0.49 (43%) in r²SCAN+rVV10, 0.33 (29%) in optB88-vdW and 0.29 (25%) in RPBE. In rev-vdW-DF2, all of them were too strong. RPBE's error is mostly that of NH₃ and two alkanes, which it binds too weakly or not at all. In rev-vdW-DF2, 7 differences between them of over 0.2 eV (0.61 on average) were 25% off, and 100% had the right sign. So rev-vdW-DF2 missed our pass mark (0.2 eV and 25%, with differences under 50% off and 85% right in sign). Trends between faces are barely tested. No measured case had a halogen, a precursor or a large ligand, or was on Mo or a compound. In all 26 whole reactions that were checked against tabulated enthalpies (of metal halides, carbonyls and RuO₄), all four methods put the way from the gaseous precursor to the film too far uphill, by a mean 1.6 to 1.9 eV a molecule (47% to 57% of the mean size). Their spread doesn't show this error, and how it's shared among the steps is unknown."], "members": [{"member": "Al₃Ta(110)", "rev-vdW-DF2": 3.54, "r²SCAN+rVV10": 4.11, "optB88-vdW": 3.35, "RPBE": 4.92}, {"member": "TaSi₂(10-12)", "rev-vdW-DF2": 2.1, "r²SCAN+rVV10": 2.27, "optB88-vdW": 2.04, "RPBE": 3.61}, {"member": "ε-TaN(10-11)", "rev-vdW-DF2": 1.89, "r²SCAN+rVV10": 2.18, "optB88-vdW": 1.72, "RPBE": 3.84}], "agreement": {"margin": 0.05, "all methods but RPBE": {"on_each_member's_sign": {"agree": 3, "disagree": 0}, "on_each_pair's_order": {"agree": 3, "disagree": 0}}, "all methods": {"on_each_member's_sign": {"agree": 3, "disagree": 0}, "on_each_pair's_order": {"agree": 2, "disagree": 1}}, "r²SCAN+rVV10 against rev-vdW-DF2": {"on_each_member's_sign": {"agree": 3, "disagree": 0}, "on_each_pair's_order": {"agree": 3, "disagree": 0}, "mean_difference": 0.343, "mean_absolute_difference_as_percent_of_the_mean_size": 13.7, "mean_absolute_difference_in_changes_between_members_as_percent_of_their_mean_size": 24.2}, "optB88-vdW against rev-vdW-DF2": {"on_each_member's_sign": {"agree": 3, "disagree": 0}, "on_each_pair's_order": {"agree": 3, "disagree": 0}, "mean_difference": -0.14, "mean_absolute_difference_as_percent_of_the_mean_size": 5.6, "mean_absolute_difference_in_changes_between_members_as_percent_of_their_mean_size": 7.9}, "RPBE against rev-vdW-DF2": {"on_each_member's_sign": {"agree": 3, "disagree": 0}, "on_each_pair's_order": {"agree": 2, "disagree": 1}, "mean_difference": 1.61, "mean_absolute_difference_as_percent_of_the_mean_size": 64.3, "mean_absolute_difference_in_changes_between_members_as_percent_of_their_mean_size": 34.5}}}]}